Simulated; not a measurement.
{"material": "amorphous B₅₅H₄₅ at 1.864 g/cm³", "family": "covalent amorphous films", "design": {"base": "B", "second": "H", "second_percent": 45, "third": null, "third_percent": 0, "fourth": null, "fourth_percent": 0, "packing": 102}, "nominal_atomic_percent": {"B": 55.0, "H": 45.0}, "method": "One cell of this glass, which learned potentials quenched from the melt and DFT then relaxed. One cell's values scatter about the glass's. Springs hindered gas molecules from forming while it was hot, and where there is Si they also hinder any O from bonding to C or H. The density is an input. So fast a quench leaves far more dangling bonds than a real film has, and the composition may really crystallise or unmix. VASP then calculated the cells in r²SCAN+rVV10 at one k-point, without spin. A cell counts as relaxed if no force is over 0.15 eV/Å. A learned potential proposes how the ions follow a strain or a field, and directions in which it slides are pinned. That can leave one cell's modulus a fifth too high. The moduli are Voigt's averages, an upper bound. Neighbours are counted within 0.4 Å of the sum of their covalent radii but not across four-membered rings, and their means are over the atoms other than hydrogen. The mean bond length averages each kind of bond's median, and leaves out bonds to hydrogen. The formation energy is from the elements' crystals and molecules, whose runs had their own cutoff and k-meshes, with no correction. The electrons' responses are plain r²SCAN's. The spectrum is of independent electrons on a finer mesh, with the empty bands raised by HSE06's shift. The index is at 633 nm, from ε∞ in a finite field, with that spectrum's dispersion. A defect's absorption can pull a cell's index below √ε∞.", "check_against_measurements": {"summary": "Against measurements on deposited films, at their measured densities, this method's mean error, and its root-mean-square error in a change, were: Young's modulus 15% high and 31% (9 cases, and 4 with no value); index 31% high and 76% (10 cases, and 7 with no value); dielectric constant κ 4% low and 23% (13 cases, and 1 with no value). Over amorphous materials of all sorts, they were 1% high and 2% for 50 bond lengths, and 1% high and 13% for 53 coordination numbers. The index did no better than predicting no change. No formation energy or thermal conductivity was compared.", "properties": {"Young's modulus": {"bar": "missed, with an error in a change of 31%, against a bar of 22% and 143% for predicting no change", "least_change_taken_as_resolved": "37%"}, "dielectric constant κ": {"bar": "missed, with an error in a change of 23%, against a bar of 15% and 40% for predicting no change", "least_change_taken_as_resolved": "27%"}, "mean bond length": {"bar": "missed, with an error in a change of 2.7% among films, against a bar of 2% and 22% for predicting no change", "least_change_taken_as_resolved": "4%"}, "mean coordination number": {"bar": "missed, with an error in a change of 13% (15% among films), against a bar of 10% and 69% for predicting no change", "least_change_taken_as_resolved": "17%"}}, "failed": {"refractive index": "an error in a change of 76%, against a bar of 3.5% and 18% for predicting no change"}}, "atoms_in_the_cell": {"B": 82, "H": 66}, "density_g_per_cm3": 1.864, "youngs_modulus_gpa": 172.038, "mean_coordination": 6.341, "mean_bond_length_angstrom": 1.765, "formation_energy_ev_per_atom": 0.092, "pressure_gpa": 19.291, "bulk_modulus_gpa": 138.299, "shear_modulus_gpa": 66.543, "failures": [], "structure_from_the_learned_potential": {"cubic_cell_side_angstrom": 9.469, "positions_angstrom": {"B": [[4.432, 7.695, 3.18], [7.878, 3.365, 8.632], [3.047, 2.343, 3.343], [8.231, 5.121, 6.339], [2.168, 7.533, 0.302], [4.031, 9.087, 2.263], [1.253, 8.63, 1.389], [2.895, 8.963, 1.046], [6.138, 7.284, 3.594], [6.708, 4.693, 5.719], [8.862, 8.65, 7.125], [1.71, 4.673, 5.53], [5.367, 0.829, 2.252], [5.209, 1.992, 1.002], [3.545, 8.391, 9.12], [1.319, 2.184, 3.886], [2.979, 3.445, 2.034], [0.776, 5.352, 2.374], [3.621, 3.924, 3.508], [1.823, 2.265, 2.199], [9.111, 4.08, 2.323], [5.583, 1.243, 4.166], [2.206, 8.618, 6.606], [0.201, 0.2, 0.309], [6.852, 9.446, 1.855], [1.945, 0.742, 7.382], [6.899, 1.145, 3.057], [0.838, 7.58, 6.894], [1.259, 5.736, 4.046], [0.258, 2.575, 2.497], [0.885, 3.209, 5.281], [5.474, 5.434, 6.739], [6.98, 6.215, 6.445], [2.958, 0.658, 9.126], [0.115, 4.705, 5.047], [7.308, 7.943, 2.456], [4.391, 4.241, 7.574], [8.176, 4.983, 9.225], [5.85, 3.514, 1.38], [3.453, 8.891, 3.831], [3.316, 9.134, 7.684], [7.616, 3.491, 6.787], [1.163, 6.829, 8.503], [1.26, 3.831, 1.598], [4.009, 0.982, 3.365], [6.569, 2.395, 7.822], [5.618, 1.433, 8.898], [5.614, 8.249, 2.074], [9.131, 3.372, 3.977], [3.921, 4.813, 9.168], [4.049, 1.898, 9.264], [2.455, 4.998, 2.695], [8.797, 4.462, 7.749], [4.739, 2.454, 7.698], [7.235, 0.273, 4.601], [6.731, 2.494, 0.252], [2.868, 5.084, 4.424], [5.784, 3.554, 6.676], [0.044, 0.625, 7.871], [9.107, 7.329, 8.102], [6.193, 6.598, 7.864], [1.268, 1.291, 8.92], [6.623, 4.307, 0.054], [2.638, 3.299, 4.867], [4.734, 8.162, 4.896], [3.445, 3.297, 8.613], [5.462, 5.225, 8.589], [1.738, 0.716, 0.92], [8.029, 9.366, 3.077], [2.658, 7.509, 7.892], [0.249, 7.826, 0.183], [0.744, 9.295, 6.499], [8.572, 8.804, 8.733], [6.866, 6.002, 9.276], [8.038, 6.126, 7.863], [4.077, 3.399, 0.83], [7.749, 8.051, 4.069], [5.74, 0.017, 5.522], [4.251, 0.436, 4.927], [6.473, 8.091, 5.08], [9.083, 5.173, 3.554], [5.148, 4.949, 0.836]], "H": [[5.402, 3.078, 5.664], [8.113, 5.807, 3.58], [2.354, 1.175, 1.915], [7.083, 0.144, 0.75], [0.015, 0.072, 5.457], [6.897, 6.814, 0.626], [7.311, 2.206, 2.888], [8.097, 2.663, 6.116], [8.692, 7.508, 4.509], [4.64, 8.02, 9.262], [7.021, 1.416, 7.343], [9.155, 5.721, 5.748], [3.633, 5.843, 4.86], [2.311, 8.641, 3.93], [7.916, 0.909, 5.337], [1.91, 5.079, 6.609], [8.893, 1.556, 7.543], [7.441, 8.901, 8.97], [7.885, 7.14, 1.853], [9.019, 1.809, 2.005], [3.913, 6.694, 2.925], [4.274, 1.777, 6.865], [0.598, 2.569, 6.211], [7.89, 8.754, 6.516], [5.458, 7.669, 1.066], [0.648, 6.266, 1.691], [1.321, 6.909, 4.17], [0.99, 8.322, 2.486], [6.957, 7.399, 6.027], [1.063, 2.438, 8.946], [5.667, 2.373, 4.475], [4.372, 9.277, 7.233], [8.147, 2.831, 4.292], [4.777, 4.123, 3.59], [9.159, 0.157, 3.003], [6.589, 4.516, 4.564], [1.198, 1.05, 4.191], [7.595, 1.956, 0.834], [0.812, 6.853, 5.985], [5.901, 0.277, 6.648], [8.075, 4.065, 1.802], [4.651, 5.96, 6.096], [2.985, 5.475, 9.277], [2.488, 6.581, 0.892], [3.239, 2.771, 5.725], [5.052, 5.76, 1.67], [9.102, 7.238, 0.985], [6.211, 3.638, 2.49], [0.832, 0.28, 5.252], [2.629, 8.361, 5.572], [8.795, 2.72, 8.977], [1.251, 3.998, 0.431], [5.858, 7.722, 7.872], [3.285, 6.612, 7.462], [2.236, 1.715, 6.803], [0.476, 4.241, 7.729], [2.326, 3.295, 8.288], [5.789, 0.287, 8.718], [8.804, 0.753, 0.878], [1.256, 5.665, 8.578], [3.512, 4.526, 6.853], [2.951, 5.834, 2.047], [6.112, 6.105, 3.606], [9.043, 5.248, 0.474], [4.296, 7.405, 5.671], [3.606, 0.996, 5.705]]}}, "structure_relaxed_by_dft": {"cubic_cell_side_angstrom": 9.469, "positions_angstrom": {"B": [[4.376, 7.68, 3.223], [8.016, 3.3, 8.894], [3.013, 2.361, 3.322], [8.193, 5.002, 6.379], [2.179, 7.51, 0.278], [3.99, 9.105, 2.272], [1.26, 8.575, 1.364], [2.898, 8.907, 1.033], [6.08, 7.347, 3.628], [6.697, 4.629, 5.693], [8.855, 8.667, 7.085], [1.692, 4.721, 5.492], [5.392, 0.726, 2.305], [5.232, 1.924, 0.968], [3.578, 8.391, 9.1], [1.292, 2.236, 3.878], [2.998, 3.429, 1.989], [0.757, 5.46, 2.395], [3.579, 3.976, 3.465], [1.768, 2.298, 2.196], [9.076, 4.171, 2.338], [5.586, 1.305, 4.175], [2.23, 8.561, 6.569], [0.21, 0.155, 0.355], [6.839, 0.004, 1.81], [1.934, 0.72, 7.338], [6.917, 1.154, 3.067], [0.849, 7.531, 6.898], [1.164, 5.813, 4.074], [0.199, 2.693, 2.442], [0.842, 3.236, 5.26], [5.433, 5.47, 6.681], [6.952, 6.166, 6.44], [2.962, 0.624, 9.061], [0.068, 4.702, 5.045], [7.288, 7.926, 2.438], [4.38, 4.303, 7.569], [8.26, 4.974, 9.234], [5.815, 3.381, 1.471], [3.416, 8.923, 3.844], [3.337, 9.061, 7.65], [7.619, 3.431, 6.787], [1.143, 6.813, 8.491], [1.249, 3.94, 1.587], [3.991, 1.017, 3.367], [6.669, 2.472, 7.964], [5.616, 1.383, 8.857], [5.581, 8.269, 2.144], [9.048, 3.448, 3.976], [3.976, 4.76, 9.219], [4.053, 1.866, 9.182], [2.452, 4.987, 2.589], [8.794, 4.376, 7.787], [4.771, 2.44, 7.665], [7.294, 0.309, 4.587], [6.8, 2.387, 0.295], [2.802, 5.142, 4.361], [5.812, 3.614, 6.818], [0.071, 0.654, 7.714], [9.075, 7.312, 8.111], [6.231, 6.618, 7.843], [1.254, 1.251, 8.862], [7.148, 4.213, 0.753], [2.579, 3.322, 4.834], [4.775, 8.219, 4.938], [3.438, 3.318, 8.612], [5.238, 5.522, 8.588], [1.717, 0.682, 0.861], [8.068, 9.405, 3.048], [2.635, 7.457, 7.886], [0.194, 7.849, 0.167], [0.764, 9.2, 6.394], [8.616, 8.894, 8.675], [6.772, 5.875, 9.345], [7.993, 6.073, 7.911], [4.119, 3.35, 0.802], [7.775, 8.106, 4.065], [5.761, 0.1, 5.565], [4.281, 0.477, 4.939], [6.505, 8.188, 5.092], [9.047, 5.285, 3.566], [5.399, 4.932, 0.819]], "H": [[5.401, 3.223, 5.757], [8.071, 5.913, 3.623], [1.78, 1.054, 2.054], [7.08, 9.359, 0.673], [0.107, 9.304, 5.264], [6.827, 6.795, 0.579], [7.301, 2.214, 2.821], [8.028, 2.598, 6.085], [8.705, 7.52, 4.483], [4.683, 7.984, 9.266], [7.129, 1.479, 7.504], [9.225, 5.565, 5.925], [3.54, 5.958, 4.756], [2.253, 8.761, 3.936], [8.008, 0.905, 5.321], [1.875, 5.141, 6.575], [8.976, 1.61, 7.361], [7.461, 9.039, 8.851], [7.822, 7.043, 1.908], [8.983, 1.899, 1.949], [3.908, 6.658, 2.955], [4.346, 1.791, 6.798], [0.535, 2.587, 6.183], [7.864, 8.739, 6.496], [5.409, 7.645, 1.146], [0.671, 6.36, 1.686], [1.268, 6.977, 4.249], [1.003, 8.28, 2.472], [7.113, 7.245, 5.829], [1.097, 2.407, 8.905], [5.7, 2.45, 4.448], [4.388, 9.159, 7.152], [8.052, 2.909, 4.262], [4.724, 4.25, 3.59], [9.198, 0.199, 2.947], [6.578, 4.494, 4.532], [1.084, 1.124, 4.189], [7.566, 1.647, 0.801], [0.794, 6.796, 6.005], [5.961, 0.356, 6.692], [7.828, 4.289, 1.925], [4.642, 5.895, 5.942], [3.097, 5.52, 9.385], [2.486, 6.538, 0.827], [3.219, 2.828, 5.689], [5.2, 5.686, 1.703], [8.995, 7.301, 0.95], [5.969, 3.463, 2.634], [0.934, 0.013, 5.091], [2.675, 8.261, 5.552], [8.949, 2.654, 9.197], [1.245, 4.08, 0.417], [5.975, 7.771, 7.866], [3.286, 6.568, 7.474], [2.227, 1.691, 6.751], [0.487, 4.209, 7.713], [2.314, 3.329, 8.288], [5.793, 0.242, 8.655], [8.826, 0.682, 0.946], [1.26, 5.647, 8.579], [3.512, 4.521, 6.819], [3.001, 5.805, 1.972], [6.106, 6.166, 3.653], [9.135, 5.359, 0.424], [4.364, 7.471, 5.744], [3.534, 1.013, 5.655]]}}, "run_times": ["melt and quenches on learned NEPs in LAMMPS, and an anneal on PET-MAD-S 1.6, 6 runs (146 to 148 atoms): 9,876 to 11,629 s each on 4 vCPUs (AMD EPYC).", "r²SCAN+rVV10 relaxation in VASP, 3 runs (146 to 148 atoms): 528 to 1,280 s each on 16 vCPUs (AMD EPYC, Intel Xeon).", "r²SCAN response to a field in VASP, 2 runs (146 atoms): 844 to 907 s each on 16 vCPUs (AMD EPYC).", "r²SCAN+rVV10 force constants in VASP, 2 runs (146 atoms): 566 to 918 s each on 16 vCPUs (AMD EPYC).", "r²SCAN+rVV10 elastic constants in VASP, 3 runs (146 to 148 atoms): 968 to 1,249 s each on 16 vCPUs (AMD EPYC).", "HSE06 levels in VASP, 2 runs (146 atoms): 49 to 53 s each on 16 vCPUs (AMD EPYC, Intel Xeon).", "r²SCAN optical spectrum in VASP, 2 runs (146 atoms): 162 to 321 s each on 16 vCPUs (AMD EPYC, Intel Xeon)."]}